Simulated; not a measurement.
{"formula": "LaIrPtIn5", "space_group": "Imm2", "property": "Bader charges", "method": {"name": "r²SCAN, with Bader's analysis of the density", "program": "our DFT code", "known_error": "In our tests on over 100 crystals, our DFT code's and VASP's mean charges of an element differed by 0.01 e in the median, and by about 0.3 e at most, in perchlorates, where our DFT code's match a calculation with all the electrons."}, "notes": ["A Bader charge is not an oxidation state: in a salt it's usually smaller, and in an alloy it also counts how the atoms share the space.", "Our own script averages the atoms' charges, and gives any maximum of the density on a bond between two like atoms of a non-metal or metalloid to those atoms.", "Electrons between the atoms, as in an electride, count as an atom's unless the density has a maximum there.", "The values leave out spin–orbit coupling."], "values": {"mean_charges_e": {"La": 1.64, "Ir": -1.53, "Pt": -1.47, "In": 0.27}, "mean_basin_volumes_Å3": {"La": 24.3, "Ir": 25.5, "Pt": 26.3, "In": 21.3}}, "structure": {"cell": {"a": 4.303, "b": 8.208, "c": 10.336}, "sites": [["La", "2a", 0, 0, 0], ["Ir", "2b", 0, 0.5, 0.2676], ["Pt", "2b", 0, 0.5, 0.7523], ["In", "2b", 0, 0.5, 0.0106], ["In", "4d", 0, 0.1895, 0.6665], ["In", "4d", 0, 0.1922, 0.3566]], "relaxed_in": "r²SCAN", "starting_structure": "a calculated one from the Open Quantum Materials Database"}, "ground_state": {"method": "r²SCAN", "program": "our DFT code", "energy_above_hull_meV_per_atom": 45, "magnetic_order": "none"}, "run_times": {"this_property": ["Our DFT code, r²SCAN single point with Bader charges (8 atoms, 540 k-points): 50 s on 4 vCPUs (AMD EPYC)."]}}